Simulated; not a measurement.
{"formula": "Fe(H2PO4)3", "space_group": "R-3c", "property": "refractive index and optical absorption", "method": {"name": "r²SCAN+U by independent particles, moved to HSE06's gap, without excitons, local fields, phonons or spin–orbit coupling", "program": "dft", "known_error": "We have no test on magnets, and in our tests on 54 other crystals with direct gaps over 1.2 eV, it missed the refractive index measured below the gap by 3% on average."}, "notes": ["In a magnet one shift for all transitions is crude, and those within an ion's own shell, which colour many such crystals, are missing.", "The onsets share the error of HSE06's gap. In our tests on 44 magnetic insulators of 3d metals, HSE06 missed the measured gap, mostly an edge of absorption, by 0.7 eV on average, and was usually too wide.", "Coordinates of k are in the reciprocal axes of the conventional cell.", "The remaining notes are on the crystal's structure and ground state.", "In our tests on oxides, the gap in r²SCAN with a U missed measured ones by 0.5 eV on average, and was about as often too wide as too narrow.", "r²SCAN+U can choose the wrong magnetic order, or give one to a crystal that really has none."], "caution": "The crystal's structure or ground state is in some doubt; see the notes after the results.", "values": {"refractive_index_at_long_wavelengths": 1.52, "electronic_permittivity": 2.32, "refractive_index_at_589_nm": 1.54, "refractive_index_at_589_nm_by_polarisation": {"across c": 1.54, "along c": 1.55}, "birefringence_at_long_wavelengths": 0.002, "birefringence_at_589_nm": 0.004, "abbe_number": 36, "onset_of_direct_absorption_at_1_per_μm_eV": 4.4, "onset_above_band_gap_eV": 0.01, "onset_of_direct_absorption_at_10_per_μm_eV": 4.75, "direct_absorption_at_589_nm_per_μm": 0, "efficiency_of_an_ideal_solar_cell_0.5_μm_thick_by_direct_absorption_percent": 0.0}, "structure": {"cell": {"a": 9.043, "c": 22.833}, "sites": [["Fe", "6b", 0, 0, 0], ["H", "36f", 0.1398, 0.2626, 0.386], ["P", "18e", 0.4537, 0, 0.25], ["O", "36f", 0.0634, 0.4235, 0.5369], ["O", "36f", 0.0546, 0.2017, 0.0516]], "relaxed_in": "r²SCAN+U (U = 2.5 eV on Fe)", "starting_structure": "a calculated one from the Materials Project"}, "ground_state": {"method": "r²SCAN+U", "program": "dft", "energy_above_hull_meV_per_atom": 22, "magnetic_order": "antiferromagnetic"}, "notes_on_the_results": {"notes": ["Every transition is moved up by 1.13 eV, which makes the least direct gap 4.40 eV, as in HSE06. That is also its band gap, to within 0.02 eV.", "The transition across r²SCAN+U's least direct gap, at the zone-boundary point k = (0.5, 0, 0.5), is weak: its Kane energy 2|p|²/m is 0.08 eV, as a mean over polarisations (0.06 across c and 0.13 along c). That is summed over the 2 transitions within about 0.03 eV of the lowest. No transition at that point up to 3.0 eV higher has a mean Kane energy of 1 eV.", "Up to 11 eV, the mean ε₂, smoothed, has 5 peaks, of which the lowest in energy and the most prominent are 1.0 at 5.0 eV, 1.7 at 5.4 eV, 0.65 at 6.4 eV and 0.33 at 8.5 eV.", "The remaining notes are on the crystal's structure and ground state.", "The crystal's relaxation moved far from the starting structure."]}, "run_times": {"this_property": ["HSE06 single point (44 atoms, 2×2×2 k-mesh, spin-polarised): 26 s on 16 vCPUs (AMD EPYC).", "r²SCAN+U single point with independent-particle optics, 2 runs (44 atoms, 4×4×4 k-mesh, spin-polarised): 56 s (1 k-point for the optics, 76 empty bands) and 29 min (131 empty bands) on 16 vCPUs (AMD EPYC).", "Together these used 8.0 vCPU-hours."]}}